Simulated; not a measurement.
{"film": "amorphous InGaZnO₄ (cooled at 270 K/ps)", "defect": "one added H", "method": "Plane-wave PAW DFT in VASP 6.6.1, with the potentials In_d, Ga_d_GW, Zn, O and H, at 450 eV, in a periodic amorphous cell of about 72 metal atoms, made self-consistent at the one k-point (¼, ¼, ¼). Each run begins with a rough one in PBEsol, which in a charged cell gives a BRMIX warning, as it starts from neutral atoms. Every run is a single point at a structure that r²SCAN relaxed in our DFT code, in a cell that a learned potential had quenched. A defect's structure is a minimum from a search about one site. It needn't be the lowest there, nor its charge the stable one. The cell has one defect for about 100 O, and a uniform background cancels any charge. Its O are matched to the perfect film's by the least movement, which also names any vacant site, and a distance from the defect is from the nearest of that site and its H. r²SCAN and LAK are meta-GGAs, and HSE06 is a screened hybrid. A quadrupole coupling, as NMR sees it, is C_Q = eQV_zz/h, where V_zz is the largest principal value in size of the electric field gradient at the nucleus, with the atoms at rest and no spin. η is that tensor's asymmetry, from 0 to 1, and near 1 the sign of C_Q means little. Q is 2.85783 for ²H, −25.58 for ¹⁷O, 772 for ¹¹⁵In, 107 for ⁷¹Ga and 122 for ⁶⁷Zn, in mb (Pyykkö, Mol. Phys. 116, 1328, 2018), the last good to 8%. The cores are frozen, so their polarisation is left out. The atoms described are any H, any hydroxyl's O, the nearest metal to any H on metal and, where electrons are trapped, the nearby metal or pair of metals whose spheres gain most s electrons in r²SCAN. Beside an H, those must also match the metals that hold the electrons in our DFT code. If that leaves no O or no metal, the most changed one is added, which is that within 4 Å whose 1s level the defect moves most, up or down. In, Ga and Zn count as bonded to O within 2.65, 2.35 and 2.5 Å, and to H within 2.45, 2.2 and 2.25, and H to O within 1.3.", "film's_making": "The film is modelled by 8 cubic, periodic and stoichiometric cells of 168 atoms, with no surface and no hydrogen of their own. A learned potential cooled each from a melt, at 270 K/ps from 1,900 to 700 K, at no pressure. r²SCAN relaxed the cells to zero pressure, though a cube keeps a shear stress of about 1 GPa, and aged them: it put a vacancy (neutral, and +2) or a proton at each O, or a hydride beside each metal atom, relaxed, undid that and relaxed again, and kept any form that was over 0.04 eV lower with no O–O or metal–metal bond. A wider search can still find lower ones. A sputtered or ALD film isn't made so, and its structure may differ.", "known_errors": "Against PySCF's r²SCAN with all electrons in 11 small molecules, the gradients at In, Ga and Zn were on average 10 to 12% too small with the usual potentials, and 2 to 4% with semicore ones, which free the next s and p shells. With either they were about 4% too small at O, and 3% too large at H. In four cells of amorphous InGaZnO₄, semicore potentials raised In's by 10%, Ga's by 9% and Zn's by 4%. No value here is corrected for that. In five defects' cells with the usual potentials, a cutoff of 600 eV or four k-points moved an element's in r²SCAN by under 1% on average. No larger cell was tried, and no second code has repeated a film.", "lab_check": "Against seven measured couplings of Zn, Ga and O in crystalline oxides and hydroxides, r²SCAN's median miss was 20%, which misses our bar of 15%, LAK's 20% and HSE06's 18%. r²SCAN's were 20 to 26% too small at three Ga, 43% at the one Zn, and up to 17% too large at three O. With semicore potentials, which we tried afterwards, its median miss was 18%. We found none at In or H, or in a film.", "series": "Quadrupole couplings: added H atoms in amorphous InGaZnO₄ (cooled at 270 K/ps)", "cell": {"name": "cell 3, site 91", "atoms_with_no_defect": "In24 Ga24 Zn24 O96", "side_Å": 13.01, "film's_density_g/cm³": 5.75}, "charge": "−1", "hydrogen_is": "H on metal", "atoms_within_4_Å_of_the_defect_or_described_below,_by_their_numbers_in_this_cell,_xyz_in_Å": "H 168: 0.00 0.00 0.00; Zn 70: 0.80 -0.78 1.17; In 21: -0.39 1.65 -0.50; O 74: -0.55 -1.90 -1.31; O 143: -2.37 0.57 -0.65; O 96: 1.21 0.87 -2.04; Ga 27: 0.26 -0.70 -2.43; O 160: 2.28 -1.25 0.03; O 91: 1.25 0.80 2.31; O 83: -1.31 2.00 1.38; O 111: -0.37 -2.18 1.83; Zn 63: 2.85 0.32 -0.90; In 14: -2.57 -1.41 -1.26; O 134: 0.95 3.35 -0.02; Ga 40: -3.00 1.35 1.29; Zn 49: -2.33 -1.92 1.86; O 159: -1.23 0.06 -3.34; In 13: -0.45 -3.56 0.02; O 84: -0.93 3.08 -1.98; O 78: 3.47 1.63 0.44; Zn 58: -0.25 3.53 1.71; Ga 25: 3.03 1.27 2.23; Ga 37: 0.50 0.32 3.93", "about_this_form": ["This form came from a search for H on metal, which usually isn't the lowest at this charge: in r²SCAN a hydroxyl beside a metal–metal bond is often lower."], "nuclei": [{"nucleus": "²H of atom 168", "is": "an H on metal", "neighbours_(and_how_many_O_each_metal_has)": "Zn at 1.62 Å (3 O), In at 1.77 Å (5 O); nearest O at 2.37 and 2.52 Å", "C_Q_MHz": {"r²SCAN": 0.093, "LAK": 0.096, "HSE06": 0.096}, "η": {"r²SCAN": 0.17, "LAK": 0.17, "HSE06": 0.17}}, {"nucleus": "¹⁷O of atom 96", "is": "the most changed O within 4 Å", "neighbours_(and_how_many_O_each_metal_has)": "Ga at 1.88 Å (4 O), Zn at 2.02 Å (4 O), Zn at 2.07 Å (4 O), In at 2.35 Å (5 O)", "from_the_defect_Å": 2.53, "in_the_perfect_film": "Ga at 1.88 Å (4 O), Zn at 2.09 Å (4 O), Zn at 2.14 Å (4 O), In at 2.18 Å (5 O)", "moved_from_there_Å": 0.23, "in_the_perfect_film_in_r²SCAN": {"C_Q_MHz": 2.33, "η": 0.54}, "C_Q_MHz": {"r²SCAN": -2.58, "LAK": -2.51, "HSE06": -2.65}, "η": {"r²SCAN": 0.53, "LAK": 0.54, "HSE06": 0.49}}, {"nucleus": "⁶⁷Zn of atom 70", "is": "the nearest metal to an H on metal", "neighbours": "O at 1.92, 1.94 and 2.00 Å; H at 1.62 Å; nearest metal Ga at 2.98 Å", "from_the_defect_Å": 1.62, "in_the_perfect_film": "O at 1.88, 1.90, 2.00 and 2.47 Å; nearest metal Ga at 3.01 Å", "moved_from_there_Å": 0.16, "in_the_perfect_film_in_r²SCAN": {"C_Q_MHz": 44.9, "η": 0.49}, "C_Q_MHz": {"r²SCAN": 11.1, "LAK": 11.0, "HSE06": 11.4}, "η": {"r²SCAN": 0.58, "LAK": 0.61, "HSE06": 0.63}}], "other_atoms_within_4_Å": {"columns": "the atom (and its neighbours), its distance from the defect in Å, C_Q in MHz in the perfect film in r²SCAN, the same here in r²SCAN, LAK and HSE06, and η here in r²SCAN", "rows": ["In 21 (5 O and 1 H, was 5 O) 1.77 207 -249 -251 -260 0.64", "O 74 (In2Ga, was In2GaZn) 2.37 -3.51 5.72 5.44 5.92 0.66", "O 143 (In2GaZn) 2.52 -2.95 -2.25 -2.11 -2.42 0.56", "Ga 27 (4 O) 2.55 11.9 18.4 18.5 19.0 0.42", "O 160 (GaZn2) 2.60 5.18 4.89 4.59 5.05 0.59", "O 91 (Ga2Zn) 2.75 5.58 5.03 4.80 5.13 0.68", "O 83 (InGaZn) 2.77 -4.10 -4.97 -4.69 -5.15 0.71", "O 111 (InZn3) 2.87 1.42 1.37 1.24 1.42 0.29", "Zn 63 (4 O) 3.01 21.3 17.1 17.3 17.5 0.70", "In 14 (5 O) 3.19 234 270 269 284 0.71", "O 134 (In2GaZn) 3.48 -2.40 -2.28 -2.13 -2.47 0.89", "Ga 40 (5 O) 3.54 -16.3 -19.6 -19.9 -20.5 0.28", "Zn 49 (4 O) 3.54 20.5 20.0 20.4 20.5 0.52", "O 159 (In2Ga) 3.56 -3.93 4.14 3.91 4.31 0.71", "In 13 (6 O) 3.59 -229 -250 -250 -264 0.30", "O 84 (In2Ga) 3.77 4.43 4.43 4.06 4.65 0.69", "O 78 (InGaZn2) 3.86 -2.05 -2.16 -2.07 -2.24 0.70", "Zn 58 (4 O) 3.94 22.6 23.5 23.8 24.1 0.46", "Ga 25 (4 O) 3.97 -16.2 -16.9 -16.9 -17.7 0.61", "Ga 37 (4 O) 3.97 -15.5 17.9 17.7 18.4 0.71"]}, "run_times": ["r²SCAN ground state, with core levels and field gradients, in VASP, 2 runs (168 to 169 atoms): 626 to 895 s each on 16 vCPUs (AMD EPYC).", "LAK ground state, with core levels and field gradients, in VASP (169 atoms): 930 s on 16 vCPUs (Intel Xeon).", "HSE06 ground state, with core levels and field gradients, in VASP (169 atoms): 2,329 s on 16 vCPUs (Intel Xeon)."]}